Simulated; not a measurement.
{"formula": "MgVP2O7", "space_group": "C2", "property": "phonon spectrum", "method": {"name": "harmonic phonons by finite displacements in r²SCAN+U", "program": "Our DFT code for the forces and phonopy 4.13 for the interpolation, with our own scripts for the force constants and sums", "known_error": "In our tests of r²SCAN, 11 of 136 crystals with a measured structure had an imaginary mode, and in 7 crystals whose lowest mode was at 20i to 73i cm⁻¹, VASP's lay within 9 cm⁻¹ of it."}, "notes": ["The force constants are from frozen waves at 6 distinct wavevectors, on a superlattice that is at least 8 Å across.", "The LO–TO splitting is from Born charges and ε∞ found by perturbation theory in our DFT code with PBEsol+U, on the crystal as relaxed in PBEsol+U, with a U of 2.4 eV on V, so the longitudinal modes and the highest frequency are less sure than the rest.", "The optical frequencies at Γ are without the shift of the longitudinal modes.", "The zone's boundary is listed only where a wave doubles the cell.", "The dispersion's lines are in the reciprocal axes of the conventional cell, and run from Γ up to the wave that doubles the primitive cell. A point with * is interpolated, which is least sure for the lowest branches, and can make a real mode imaginary. At ζ = 0 the longitudinal modes have their shift for that direction. On a superlattice under 10 Å across, a low mode with * can be off by half or more, as one was in our test of HfVGe.", "A negative frequency is an imaginary one.", "Wavevectors q are in the reciprocal axes of the conventional cell. After ≡ comes the shortest equivalent one.", "The remaining notes are on the crystal's structure and ground state.", "In our tests on oxides, the gap in r²SCAN with a U missed measured ones by 0.5 eV on average, and was about as often too wide as too narrow.", "r²SCAN+U can choose the wrong magnetic order, or give one to a crystal that really has none."], "caution": "Some of these results are doubtful; see the notes after them.", "structure": {"cell": {"a": 6.501, "b": 8.413, "c": 4.5, "beta": 102.06}, "sites": [["Mg", "2a", 0, 0, 0], ["V", "2a", 0, 0.3747, 0], ["P", "4c", 0.2202, 0.6866, 0.4085], ["O", "2b", 0, 0.6782, 0.5], ["O", "4c", 0.1249, 0.1854, 0.2869], ["O", "4c", 0.223, 0.8391, 0.2255], ["O", "4c", 0.2371, 0.5378, 0.2231]], "relaxed_in": "r²SCAN+U (U = 1 eV on V)", "starting_structure": "a calculated one from the Open Quantum Materials Database"}, "values": {"has_imaginary_modes": true, "most_imaginary_frequency_cm-1": -25, "most_imaginary_at": "q = (1, 0, 1/2) ≡ (0, 1, 1/2)", "highest_frequency_cm-1": 1234, "optical_frequencies_at_gamma_cm-1": [108, 134, 198, 212, 216, 232, 243, 251, 329, 331, 368, 378, 398, 407, 421, 428, 491, 522, 529, 532, 571, 574, 725, 948, 1039, 1072, 1083, 1102, 1114, 1147], "highest_longitudinal_frequency_at_gamma_cm-1": 1234, "frequencies_at_zone_boundary_cm-1": {"q = (1, 0, 1/2) ≡ (0, 1, 1/2)": [-25, 115, 128, 173, 180, 185, 192, 192, 212, 234, 255, 321, 335, 364, 376, 379, 407, 416, 421, 457, 530, 533, 553, 573, 593, 735, 952, 1039, 1093, 1108, 1114, 1134, 1160], "q = (1/2, 1/2, 1/2)": [64, 102, 147, 162, 186, 198, 205, 226, 249, 261, 271, 292, 319, 340, 355, 371, 411, 425, 429, 445, 527, 563, 569, 579, 605, 713, 951, 1036, 1085, 1097, 1118, 1163, 1168], "q = (1/2, 1/2, 0)": [78, 107, 123, 163, 171, 190, 203, 219, 226, 267, 268, 297, 310, 346, 364, 383, 422, 436, 452, 460, 524, 527, 573, 595, 617, 714, 964, 1039, 1083, 1101, 1118, 1128, 1207], "q = (0, 0, 1/2)": [92, 128, 165, 166, 171, 179, 202, 251, 251, 271, 280, 298, 322, 329, 345, 400, 403, 419, 425, 466, 523, 540, 558, 579, 579, 728, 966, 1029, 1085, 1086, 1098, 1135, 1229], "q = (1, 0, 0) ≡ (0, 1, 0)": [111, 118, 141, 163, 174, 188, 218, 228, 246, 251, 255, 310, 328, 331, 355, 412, 420, 425, 439, 467, 518, 523, 540, 554, 614, 738, 962, 1038, 1064, 1086, 1119, 1160, 1184]}, "dispersion_cm-1": {"(ζ, 0, 0)": {"ζ = 0": [0, 0, 0, 108, 137, 198, 212, 216, 235, 243, 268, 331, 339, 368, 379, 399, 407, 421, 437, 491, 527, 532, 571, 574, 635, 725, 978, 1039, 1072, 1102, 1111, 1114, 1220], "ζ = 1/2*": [82, 110, 128, 138, 192, 195, 200, 219, 227, 234, 261, 300, 344, 348, 353, 392, 422, 430, 456, 460, 523, 526, 563, 600, 618, 723, 974, 1038, 1072, 1097, 1110, 1147, 1204], "ζ = 1": [111, 118, 141, 163, 174, 188, 218, 228, 246, 251, 255, 310, 328, 331, 355, 412, 420, 425, 439, 467, 518, 523, 540, 554, 614, 738, 962, 1038, 1064, 1086, 1119, 1160, 1184]}, "(0, ζ, 0)": {"ζ = 0": [0, 0, 0, 114, 134, 197, 212, 217, 232, 248, 251, 329, 331, 378, 398, 405, 419, 421, 428, 492, 522, 529, 534, 571, 600, 725, 948, 1041, 1083, 1102, 1114, 1147, 1185], "ζ = 1/2*": [61, 100, 104, 136, 163, 195, 208, 209, 237, 261, 268, 309, 310, 362, 390, 402, 416, 428, 433, 480, 519, 527, 535, 563, 608, 731, 953, 1040, 1080, 1094, 1110, 1155, 1185], "ζ = 1": [111, 118, 141, 163, 174, 188, 218, 228, 246, 251, 255, 310, 328, 331, 355, 412, 420, 425, 439, 467, 518, 523, 540, 554, 614, 738, 962, 1038, 1064, 1086, 1119, 1160, 1184]}, "(0, 0, ζ)": {"ζ = 0": [0, 0, 0, 108, 136, 198, 213, 216, 236, 243, 261, 331, 368, 373, 395, 407, 410, 421, 428, 491, 525, 532, 536, 571, 574, 725, 951, 1039, 1072, 1102, 1114, 1132, 1220], "ζ = 1/4*": [77, 95, 116, 125, 155, 187, 204, 228, 243, 254, 262, 322, 340, 365, 378, 404, 408, 412, 425, 481, 524, 534, 549, 571, 581, 727, 959, 1034, 1077, 1095, 1108, 1134, 1224], "ζ = 1/2": [92, 128, 165, 166, 171, 179, 202, 251, 251, 271, 280, 298, 322, 329, 345, 400, 403, 419, 425, 466, 523, 540, 558, 579, 579, 728, 966, 1029, 1085, 1086, 1098, 1135, 1229]}}, "density_of_states": {"bin_width_cm-1": 100, "percent_of_modes": [4, 14, 15, 14, 12, 13, 2, 3, 0, 3, 8, 9, 1], "percent_imaginary": "<0.1"}, "mean_frequency_cm-1": null, "zero_point_energy_meV_per_atom": null, "vibrational_entropy_J_per_K_mol_atoms": null, "isochoric_heat_capacity_J_per_K_mol_atoms": null}, "ground_state": {"method": "r²SCAN+U", "program": "our DFT code", "energy_above_hull_meV_per_atom": 19, "magnetic_order": "antiferromagnetic"}, "notes_on_the_results": {"notes": ["There are imaginary modes at 1 of the 6 wavevectors that were calculated. The lowest calculated mode is 25i cm⁻¹ at q = (1, 0, 1/2) ≡ (0, 1, 1/2). It has 78% of its kinetic energy on O. O moves furthest. So the crystal would probably distort at 0 K, unless zero-point motion prevents it. Heat can make such a structure stable, which harmonic phonons can't show.", "The sums over the modes don't count as values, since they need every mode to be real. With every imaginary mode taken as a real one of the same size, the sums over the zone give a mean frequency of 504 cm⁻¹, a zero-point energy of 93.7 meV per atom, and at 298 K an entropy of 15.2 and a heat capacity of 16.1 J/(K·mol of atoms). The lowest gap in the spectrum runs from 492 to 514 cm⁻¹.", "The forces are those of its calculated antiferromagnetic order at 0 K.", "The remaining notes are on the crystal's structure and ground state.", "Another structure of this formula, one from the Materials Project in space group P2_1/c, lies 10 meV per atom below the crystal."]}, "run_times": {"this_property": ["Our DFT code, r²SCAN+U single point, 155 runs (spin-polarised): from 7 s (22 atoms, 4×4×4 k-mesh) to 58 s (44 atoms, 32 k-points) on 16 vCPUs, summing to 65 min.", "Our DFT code, PBEsol+U single point (22 atoms, 36 k-points, spin-polarised): 16 s on 4 vCPUs (Intel Xeon).", "Our DFT code, PBEsol+U single point (22 atoms, 144 k-points, spin-polarised): 23 s on 16 vCPUs (Intel Xeon).", "Our DFT code, PBEsol+U relaxation (22 atoms, 36 k-points, spin-polarised, 7 steps): 17 s on 16 vCPUs (Intel Xeon).", "Our DFT code, PBEsol+U single point with band energies, 2 runs (22 atoms, 144 k-points, spin-polarised): 21 s (bands at 21 k-points) and 37 s (bands at 107 k-points) on 16 vCPUs (Intel Xeon).", "Our DFT code, PBEsol+U DFPT permittivity and Born charges with their ground state (22 atoms, 75 k-points, further k-points of its own for the field's response, spin-polarised): 22 s on 16 vCPUs (AMD EPYC).", "phonopy, phonon spectrum and thermal properties from given force constants (11 atoms): 5 s on 4 vCPUs (AMD EPYC).", "phonopy, phonon density of states from given force constants (11 atoms): 3 s on 4 vCPUs (AMD EPYC).", "phonopy, phonon dispersion from given force constants (11 atoms): 2 s on 4 vCPUs (AMD EPYC).", "Together these used 18 vCPU-hours."]}}